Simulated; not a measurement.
{"property": "core-level binding energies and their shifts (XPS)", "surface": "Si₀.₅Ge₀.₅(100)-(2×1), with one Cl on each dimer atom", "species": "N2O (nitrous oxide), after a reaction on the surface. It is split into N2 (with no bond to the surface) and O (bonded to the surface's Si). Within the adsorbate 1 N–O bond opened. Within the slab 1 Si–Si bond opened.", "structure_from": "r²SCAN+rVV10 in our DFT code relaxed it, after a search with a learned potential. That search was for the whole adsorbate and met this product on the way, so other products may lie lower, and the barrier to it wasn't calculated. In that functional it lies at -4.22 eV from the clean slab and the free adsorbate.", "series": ["Core levels of the products of the adsorption of oxidants on Si₀.₅Ge₀.₅(100)-(2×1), with one Cl on each dimer atom, changing the oxidant", "Core levels of the products of the adsorption of N2O on the Cl-ended (100) faces of Si and Ge, changing the share of Ge", "Core levels of the products of the adsorption of N2O on Si₀.₅Ge₀.₅(100), changing how the surface is ended"], "slab": "The slab was cut from the bulk crystal, with 7 atomic layers and an H-capped back. The lowest 2 layers and their H are held. Here its cell has 28 Si, 28 Ge, 16 H, 8 Cl, 2 N and O in all, on 1.22 nm², which makes 0.82 of the added species per nm². The alloy is one random arrangement, with each layer half Ge and every dimer Si–Ge, whereas Ge gathers at a real face.", "definition": "A binding energy is the energy that takes one electron out of that atom's core shell, with the other electrons relaxed and the nuclei held, as in the main line of an X-ray photoelectron spectrum (XPS). It counts from the clean face's vacuum level, with the substrate's own lines held where they are on the clean face, as spectra are aligned in practice. A measured spectrum counts from the sample's Fermi level, and so lies several eV lower, so it's the distances between the lines here, the substrate's included, that compare with one. A shift is this line less the other, so that a positive one is a higher binding energy. Its initial-state part is the change in the depth of the shell's Kohn–Sham level without a hole, and its final-state part is the rest, which is negative where the hole is better screened. Satellites, multiplets and vibrations are left out.", "method": "Plane-wave PAW DFT in VASP 6.6.1, in r²SCAN, HSE06 and PBEsol, all on that one structure, with a cutoff of 450 eV, real-space projectors, Gaussian smearing of 0.05 eV, a shifted 2×2 mesh, and the Coulomb kernel cut off across the vacuum. The PAW files are Si_GW, Ge_d, H, Cl_GW, N_GW and O. Each energy is the difference of two self-consistent total energies, with and without the hole (ΔSCF). The hole is spherical and has no spin, and the rest of the core is frozen. The runs have no spin. The electron leaves the slab. Our own classical correction turns the thin slab, with a hole in every cell, into a thick solid with one hole. It treats the hole as a charge in a layered dielectric (after Komsa and Pasquarello, Phys. Rev. Lett. 110, 095505, 2013), whose permittivity is the slab's own answer to a field in r²SCAN. With a hole the bands' fillings are held, with few or no empty bands, so VASP's warnings of too few bands and of their order are expected. The energy is minimised until a step gains under 3 meV, or for at most 16 steps (twice, if those still gain over 30), in PBEsol from the ground state's orbitals, and then in each other functional from the last one's. That aims at the state which grows out of the ground state, though where the hole pulls an empty level down, electrons can drift into it. Ge's 3d shell is in the valence, so a hole in its 3p shell stands in for one in 3d. HSE06 took one point of that mesh, plus r²SCAN's change from there to the whole mesh. Charges are Bader's, from critic2, and count the hole's own. They're only a rough guide to a shift, since a hole makes its atom's basin swell, and the border between two atoms of one element moves easily. So a species' gain of Bader electrons overstates what the hole draws from the slab, most of all where its atom is bonded to the surface. A bond here is a distance within about 0.4 Å of the sum of two covalent radii.", "scale": "The calculation gives only differences, so each functional is made to match one measured line of each element, which no shift depends on: O 1s at 539.9 eV in H2O gas (as given by Ozaki et al., 2016); N 1s at 405.52 eV in NH3 gas (as given by Jana and Herbert, 2023); Si 2p3/2 at 107.1 eV in SiH4 gas (our estimate from the 107.3 eV that Ozaki et al., 2016 give for Si 2p, which we take for the doublet's centre); Ge 3d5/2 at 36.85 eV in GeH4 gas (our estimate from the unresolved doublet's 36.9 eV in Perry and Jolly, 1973, on a later calibration).", "known_errors": "Our lab check was on bare and ended faces of Si, Ge, diamond and SiC, small organic molecules on Si and Ge, and bare III–V faces. r²SCAN missed 31 measured shifts between two lines of one element in one sample by 0.12 eV on average, or 25% of their mean size (HSE06 by 0.12 eV and PBEsol by 0.14 eV), and by 0.6 at most, and had the right sign in 24 of the 25 of 0.2 eV or more. It missed 6 distances between lines of unlike elements by 0.17 eV on average, or 0.06% (HSE06 by 0.16 eV and PBEsol by 0.24 eV), and by 0.3 at most. In a change of those from one species or surface to another it missed by 0.23 eV, or 25% of the changes' mean size. That met our own marks. On the molecules by which we chose the PAW files, r²SCAN's shifts differed on average from those of all-electron PySCF, whose whole core relaxes, by 0.03 eV for O (2%; 8 molecules; 0.05 eV in the final-state part alone), 0.04 eV for N (1%; 8 molecules; 0.02 eV in the final-state part alone), 0.18 eV for Si (7%; 6 molecules; 0.11 eV in the final-state part alone) and 0.04 eV for Ge (1%; 5 molecules; 0.10 eV in the final-state part alone). In tests on a few insulators and semiconductors, a line moved by 0.03 eV on average and 0.16 at most with the holes twice as far apart, at the same coverage (21 holes, in PBEsol); by 0.03 eV on average and 0.10 at most with a thicker slab (9 holes, in PBEsol); by 0.01 eV on average and 0.08 at most with a finer k-mesh (15 holes, in PBEsol); by 0.03 eV on average and 0.13 at most with a cutoff of 600 eV and exact projectors (9 holes, in r²SCAN). Between our thin slabs of one compound, the distance of the substrate's own lines from each other varies by up to about 0.4 eV (0.7 in SrTiO₃). No shift of a surface species from a free molecule was checked against measurements, and such a one also has the error of the face's vacuum level. The lines are for this coverage, and include the field of the species in the other cells. In three PBEsol tests outside metals, a quarter of the coverage moved a line by 0.14 to 0.37 eV, or 14 to 27% of the species' change to the vacuum level. A line also depends on its structure: bonds 0.02 Å shorter moved one molecule's Hf 4f by 0.22 eV.", "substrate": {"about": "Its own lines are of a hole on one atom near the clean slab's middle, which is only 6 Å under its outermost atoms, moved by their initial-state shifts to the mean of that element's atoms there.", "binding_energy_eV": {"Si 2p3/2": {"r²SCAN": 105.31, "HSE06": 105.43, "PBEsol": 105.36}, "Ge 3d5/2": {"r²SCAN": 34.98, "HSE06": 35.11, "PBEsol": 34.96}}, "standard_deviation_of_those_atoms'_levels_in_r²SCAN_eV": {"Si": 0.14, "Ge": 0.1}, "electronic_permittivity_in_the_slab's_middle_in_r²SCAN": 12.4, "change_of_the_vacuum_level_from_the_clean_face's_in_r²SCAN_eV": -0.01}, "lines": [{"line": "O 1s", "atom": "O1", "which_is": "O, bonded to 2 Si of the surface", "atoms_like_it_with_itself": 1, "bond_lengths_ang": {"surface Si": [1.63, 1.65]}, "height_over_the_clean_face's_outermost_heavy_atom_ang": -2.2, "binding_energy_eV": {"r²SCAN": 537.17, "HSE06": 537.12, "PBEsol": 537.12}, "shifts": [{"from": "free N2O's O bonded to N", "eV": {"r²SCAN": -4.64, "HSE06": -4.56, "PBEsol": -4.7}, "initial-state_part_in_r²SCAN_eV": -1.16, "final-state_part_in_r²SCAN_eV": -3.48}], "in_r²SCAN": {"bader_charge_without_and_with_the_hole_e": [-1.64, -0.97], "species'_gain_of_bader_electrons_with_the_hole": 0.33, "correction_for_the_hole's_images_already_included_eV": 2.42}}, {"line": "N 1s", "atom": "N2", "which_is": "N in N2 (which has no bond to the surface), bonded to N", "atoms_like_it_with_itself": 2, "bond_lengths_ang": {"N": [1.09]}, "height_over_the_clean_face's_outermost_heavy_atom_ang": 2.5, "doubt": "Its energy was slow to settle, probably as electrons drifted into a level that the hole pulls down. So every functional's value may include some or all of that transfer, and a measured line may be split, or lie higher. The hole draws much of an electron from the slab, although its species has no bond to the surface. That state may be weak in a spectrum, whose main line would then lie higher.", "binding_energy_eV": {"r²SCAN": 406.82, "HSE06": 407.27, "PBEsol": 406.8}, "shifts": [{"from": "free N2O's N bonded to N", "eV": {"r²SCAN": -1.7, "HSE06": -1.45, "PBEsol": -1.67}, "initial-state_part_in_r²SCAN_eV": 0.24, "final-state_part_in_r²SCAN_eV": -1.94}], "in_r²SCAN": {"bader_charge_without_and_with_the_hole_e": [null, -0.56], "species'_gain_of_bader_electrons_with_the_hole": 0.53, "correction_for_the_hole's_images_already_included_eV": 2.87}}, {"line": "Si 2p3/2", "atom": "Si3", "which_is": "surface Si bonded to 2 Si and Ge, and to O of the species", "atoms_like_it_with_itself": 1, "bond_lengths_ang": {"Si": [2.36, 2.37], "Ge": [2.38], "species O": [1.65]}, "height_over_the_clean_face's_outermost_heavy_atom_ang": -3.4, "binding_energy_eV": {"r²SCAN": 106.04, "HSE06": 106.16, "PBEsol": 106.01}, "shifts": [{"from": "the substrate's own line", "eV": {"r²SCAN": 0.74, "HSE06": 0.72, "PBEsol": 0.65}, "initial-state_part_in_r²SCAN_eV": 0.37, "final-state_part_in_r²SCAN_eV": 0.37}], "in_r²SCAN": {"bader_charge_without_and_with_the_hole_e": [1.01, -0.05], "correction_for_the_hole's_images_already_included_eV": 2.36}}, {"line": "Si 2p3/2", "atom": "Si4", "which_is": "surface Si bonded to Cl and 2 Ge, and to O of the species", "atoms_like_it_with_itself": 1, "bond_lengths_ang": {"Cl": [2.03], "Ge": [2.38, 2.46], "species O": [1.63]}, "height_over_the_clean_face's_outermost_heavy_atom_ang": -1.7, "binding_energy_eV": {"r²SCAN": 106.89, "HSE06": 106.99, "PBEsol": 106.77}, "shifts": [{"from": "the substrate's own line", "eV": {"r²SCAN": 1.58, "HSE06": 1.55, "PBEsol": 1.41}, "initial-state_part_in_r²SCAN_eV": 0.99, "final-state_part_in_r²SCAN_eV": 0.59}], "in_r²SCAN": {"bader_charge_without_and_with_the_hole_e": [1.8, 1.2], "correction_for_the_hole's_images_already_included_eV": 2.45}}], "agreement_of_the_functionals": {"shifts_whose_sign_they_agree_on": 4, "shifts_whose_sign_they_disagree_on": 0, "their_mean_span": "0.16 eV, or 7% of the shifts' mean size"}, "clean_face's_top_atoms'_binding_energies_in_r²SCAN_eV": ["Si bonded to Cl and 3 Ge, 2.0 Å deep: 106.12", "Si bonded to Cl, Si and 2 Ge, 2.1 Å deep: 106.08", "Si bonded to Cl, 2 Si and Ge, 2.1 Å deep: 106.07"], "structure": {"about": "In Å, with z along the outward normal. The atoms with lines are numbered, and the rest of the species and the slab's nearest atoms follow.", "cell_ang": [[11.067, 0.0, 0.0], [0.0, 11.067, 0.0], [0.0, 0.0, 24.0]], "atoms": ["O1 0.00 0.00 0.00", "N2 -0.99 1.36 4.61", "Si3 0.85 0.74 -1.20", "Si4 -0.33 -1.53 0.45", "N -0.43 2.30 4.54", "Cl -0.83 -1.52 2.41", "Si -0.65 2.07 -2.45", "Si 2.04 -0.74 -2.62", "Ge -2.02 -2.28 -1.04", "Ge 2.70 1.58 0.04", "Ge 1.58 -3.05 0.17", "Cl -0.71 4.69 2.03", "Cl 2.00 2.03 2.04", "Cl -3.37 2.04 2.07"]}, "run_times": ["the ground state of a slab in VASP, in PBEsol and then r²SCAN, with its answer to a field (83 atoms): 772 s on 16 vCPUs (AMD EPYC).", "the ground state of a slab in VASP, in PBEsol and then r²SCAN and then HSE06 (83 atoms): 1,581 s on 16 vCPUs (Intel Xeon).", "a core hole of a slab in VASP, in PBEsol and then r²SCAN, 4 runs (83 atoms): 611 to 1,154 s each on 16 vCPUs (AMD EPYC, Intel Xeon).", "a core hole of a slab in VASP, in PBEsol and then r²SCAN and then HSE06, 4 runs (83 atoms): 840 to 1,549 s each on 16 vCPUs (AMD EPYC, Intel Xeon)."]}